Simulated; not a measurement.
{"formula": "NaBr·2H2O", "space_group": "P2_1/c", "property": "point defect", "of": {"defect": "Cl on O's site", "site": ["O", "4e", 0.2073, 0.6851, 0.8303]}, "method": {"name": "r²SCAN+rVV10 supercell at one k-point, searched from several starting structures in PBEsol, corrected for its size, and set against HSE06's band edges", "program": "VASP 6.6.1, with our DFT code for the band edges and the permittivity, and pydefect 0.10.1 for the correction"}, "notes": ["Charges from +1 to −1 were calculated, in a supercell of 96 atoms whose images lie 10.3 Å apart. There, at one mean-value k-point, away from Γ, VASP relaxed 14 defect structures with PBEsol, and then, with r²SCAN+rVV10, the best at each charge that the defect held. A relaxation stops, often at its first step in the second functional, once it is predicted to gain under 4 meV more in the first or 8 meV in the second, and that gain is counted. One that runs out of steps may have up to 50 meV left. The size correction (after Kumagai and Oba) uses a static permittivity of 4.0 to 5.4 by axis. Of two sites it is on the one that is lowest at a charge of +1, by 0.07 eV in PBEsol. Its other charges were started only there, and on another site its levels may differ.", "Only the nearest neighbours are listed, so longer bonds may be left out.", "The remaining notes are on the crystal's structure and ground state.", "The gap in r²SCAN+rVV10 is typically 20 to 30% too narrow, by our tests."], "caution": "Some of these results are doubtful; see the notes after them.", "values": {"stable_charges": null, "transition_levels": null, "formation_energy_with_fermi_level_at_valence_band_top_eV": null, "formation_energy_with_fermi_level_in_mid_gap_eV": null}, "structure": {"cell": {"a": 6.553, "b": 10.271, "c": 6.637, "beta": 115.31}, "sites": [["Na", "4e", 0.0099, 0.1674, 0.4533], ["O", "4e", 0.2073, 0.6851, 0.8303], ["O", "4e", 0.2211, 0.0115, 0.7234], ["H", "4e", 0.2183, 0.5969, 0.7807], ["H", "4e", 0.2434, 0.0405, 0.8714], ["H", "4e", 0.3609, 0.7036, 0.9373], ["H", "4e", 0.3707, 0.5135, 0.2392], ["Br", "4e", 0.2948, 0.1195, 0.2182]], "relaxed_in": "r²SCAN+rVV10", "starting_structure": "a calculated one from the Materials Project"}, "ground_state": {"method": "r²SCAN+rVV10", "program": "our DFT code", "energy_above_hull_meV_per_atom": 0, "magnetic_order": "none"}, "notes_on_the_results": {"notes": ["The band edges are HSE06's, by our DFT code, 5.7 eV apart. Aligned by the mean electrostatic potential, HSE06's valence-band top lies 0.46 eV below r²SCAN+rVV10's, and its conduction-band bottom 0.32 eV above r²SCAN+rVV10's, whose gap is 4.96 eV with the supercell's settings. Unless it is said below, a deep level stays put while those edges move, so its depth changes by that edge's shift.", "The defect's levels aren't settled, since at a charge of −1 the whole cell rearranged. Started from the same rearrangement, the perfect supercell gains nothing that matters in PBEsol, so the rearrangement is the defect's own, and reaches too far for this cell.", "The study goes on without counting those runs of the defect, so none of the numbers below is settled. As the Fermi level rises through the gap, the defect's charge goes from +1 to −1. (+1/−1) lies 2.55 eV above the valence-band top and 3.20 eV below the conduction-band bottom. It takes more than one electron at once (negative U), and there the charge 0 lies 0.77 eV higher. A missing state could only deepen the donor level.", "At a charge of +1, it has 2 H at 1.58 to 1.67 Å, where O had 2 H at 0.97 Å, and lies 0.4 Å off the site, and one H atom has moved 1.1 Å away from the defect's site. At a charge of −1, it has 2 H at 2.35 to 2.82 Å and 2 Na at 2.57 Å, where O had 2 H at 0.97 Å and 2 Na at 2.36 to 2.42 Å (of which 1 H is now 3.10 Å away), and one H atom has moved 3.1 Å away from the defect's site.", "Formation energy, not settled: 2.82 eV with the Fermi level in mid-gap (0.60 eV at the valence-band top and −0.05 eV at the conduction-band bottom), under the conditions of growth that favour the defect most, with chemical potentials, counted from the elements at 0 K, of −1.77 eV for Cl and −1.78 eV for O, in equilibrium with Br₂ gas at 1000 K and 1 bar, H₂ gas at 1000 K and 1 bar, solid NaBr from the Materials Project, solid H₂O from the Materials Project and solid NaCl from the Materials Project. Where the energy is below zero, the defect would form until it had moved the Fermi level.", "At a charge of −1 at least one starting structure didn't settle, or rearranged the whole cell, and is left out."], "on_the_method": {"known_error": "Twenty donors' levels were 0.15 eV from measured ones on average, but the seven deeper than 0.1 eV were 0.4 off and the worst 1.4; formation energies were 0.5 eV off for Schottky and Frenkel pairs, nearly all in halides, and a like calculation of neutral oxygen vacancies was 0.8 eV off."}}, "run_times": {"this_property": ["Our DFT code, r²SCAN single point (32 atoms, 24 k-points): 12 s on 4 vCPUs (AMD EPYC).", "Our DFT code, r²SCAN single point (32 atoms, 96 k-points): 10 s on 16 vCPUs (AMD EPYC).", "Our DFT code, r²SCAN single point with band energies, 3 runs (32 atoms, 24 k-points): from 6 s (bands at 20 k-points) to 9 s (bands at 86 k-points) on 16 vCPUs (AMD EPYC), summing to 23 s.", "Our DFT code, HSE06 single point with band energies (32 atoms, 20 k-points, bands at 2 k-points): 92 s on 16 vCPUs (Intel Xeon).", "Our DFT code, r²SCAN single point with band energies (32 atoms, 48 k-points, bands at 4 k-points): 5 s on 16 vCPUs (AMD EPYC).", "Our DFT code, r²SCAN DFPT Γ-point phonons, permittivity and Born charges with their ground state (32 atoms, 24 k-points, further k-points of its own for the field's response): 45 s on 16 vCPUs (Intel Xeon).", "pydefect, finite-size charge corrections, 14 runs: 2 s each on 4 vCPUs (Intel Xeon), summing to 28 s.", "Its runs, timed or not, include those on the perfect crystal, and any on an element, but not those behind its hull of competing phases."]}}